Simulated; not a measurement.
{"formula": "BaGa2Se4", "space_group": "Cccm", "property": "spin–orbit splittings at the band edges", "method": {"name": "r²SCAN with spin–orbit coupling", "program": "dft", "known_error": "In our tests on 11 semiconductors with no atom heavier than tellurium, r²SCAN's split-off energies were typically 5% under the measured ones (in Carrier and Wei, arXiv:cond-mat/0403409), while its gaps are usually too narrow, and its spin splittings have had only one test against measurement (Sakano et al., arXiv:1205.3005)."}, "notes": ["The bands, and so the gap, were made self-consistent with spin–orbit coupling, with no atom moved.", "The crystal has an inversion, which with time reversal keeps every level twofold, so no band's spins are split.", "Coordinates of k are in the reciprocal axes of the conventional cell.", "The remaining notes are on the crystal's structure and ground state.", "The gap in r²SCAN+rVV10 is typically 20 to 30% too narrow, by our tests."], "values": {"r²SCAN_gap_without_the_coupling_eV": 2.24, "r²SCAN_gap_with_the_coupling_eV": 2.11, "valence_top_at": "Γ", "conduction_bottom_at": "zone-boundary point k = (0, 1, 0)", "valence_spin_splitting_meV": 0, "valence_spin_splitting_coefficient_α_eV_Å": 0, "conduction_spin_splitting_meV": 0, "conduction_spin_splitting_coefficient_α_eV_Å": 0}, "structure": {"cell": {"a": 6.269, "b": 11.282, "c": 11.337}, "sites": [["Ba", "4a", 0, 0, 0.25], ["Ga", "8l", 0.0007, 0.2576, 0], ["Se", "8k", 0.25, 0.25, 0.1629], ["Se", "8l", 0.2401, 0.9132, 0]], "relaxed_in": "r²SCAN+rVV10", "starting_structure": "a calculated one from the Materials Project"}, "ground_state": {"method": "r²SCAN+rVV10", "program": "dft", "energy_above_hull_meV_per_atom": 0, "magnetic_order": "none"}, "notes_on_the_results": {"notes": ["Without the coupling, neither edge is a threefold level that lies clear of the other bands, so no split-off energy is given."]}, "run_times": {"this_property": ["r²SCAN single point, 2 runs (14 atoms): 8 s (24 k-points) and 14 s (108 k-points) on 4 vCPUs (AMD EPYC).", "r²SCAN single point with band energies (14 atoms, 24 k-points, bands at 50 k-points): 15 s on 16 vCPUs (Intel Xeon).", "r²SCAN single point with band energies, 2 runs (14 atoms, 24 k-points): 11 s (bands at 14 k-points) and 13 s (bands at 6 k-points) on 4 vCPUs (AMD EPYC).", "r²SCAN+SOC single point with band energies (14 atoms, 24 k-points, with a search for the band edges): 10 min on 16 vCPUs (Intel Xeon).", "Together these used 2.8 vCPU-hours."]}}